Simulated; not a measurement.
{"pair": "Mn–As", "atomic_numbers": [25, 33], "series": ["Short-range repulsion between Mn and another atom", "Short-range repulsion between As and another atom"], "about": "The energy of two neutral atoms as they're pushed together, over that of the separate atoms in the same method. It sets how an ion scatters and slows in plasma etching, sputtering and implantation. Each value is that of the lowest electronic state found with the nuclei at rest. A real collision can be too fast to stay in that state, and can eject electrons, and in a solid the neighbours change the last few eV.", "method": "All-electron calculations in PySCF, spin-unrestricted, with scalar relativity (spin-free X2C), Gaussian nuclei, density fitting and no spin–orbit coupling. The basis is Dyall's uncontracted all-electron triple-zeta one, to which we added even-tempered diffuse functions, and d and f functions in its gaps. It has no counterpoise correction. Of the functionals, r²SCAN is the main one, and only ωB97M-V has a term for dispersion.", "search": "At each distance r²SCAN searched the spins and the numbers of filled σ, π, δ and φ orbitals, in the like double-zeta basis, with real orbitals and the symmetry C2v. It moved one electron at a time, tried the neighbouring distances' configurations and orbitals, and tried opposite spins on the two atoms. The other methods ranked up to twelve of its configurations within 2 eV of its lowest, in that basis. Its own lowest few and each of theirs were then run in the triple-zeta basis, where each method gives its lowest. They all start from r²SCAN's orbitals, so they can miss a state that it puts higher or lacks, as where Hartree–Fock would part the two spins further, or slide into another of the same symmetry. No solution's stability was tested, so one may be a saddle point, and too high. For each free atom, up to eight within 2 eV were run in every method. A d-block atom was also run from every high-spin filling of its s and d orbitals, and of their hybrids. Under about 100 eV, Hartree–Fock then made a like search of its own for the pair, and gives the lower of its two results. MP2 and CCSD(T) weren't run on that search's states.", "correlated_methods": "CCSD(T) is unrestricted MP2 in the triple-zeta basis, plus the difference between CCSD(T) and MP2 in the double-zeta one, without its highest empty orbitals. For the pair it's the lowest over the configurations that are lowest in r²SCAN, ωB97M-V or MP2. A run with an amplitude over 0.6 has broken down, and isn't counted, for the pair or for an atom. CCSD(T) also needs the same Hartree–Fock determinant in both bases. So under 100 eV it isn't given where a jump in the difference between their MP2 correlation energies suggests otherwise, as at about 0.2% of points. MP2 and CCSD(T) correlate the outer 12 of the 58 electrons, and are given only at distances where a gap still lies between those and the rest. In MP2 tests of four heavy pairs that freeze shallow shells, that raised the repulsion by up to 4% at 20 to 110 eV, and by up to 16% at a few eV.", "formulas": "ZBL, Kr–C and Molière aren't calculations of this pair. They're the general screened Coulomb formulas that simulators of sputtering and implantation use, with the last two on Firsov's screening length, as in SDTrimSP's manual (Mutzke et al., report IPP 2019-02).", "numerical_checks": "A sample of 89 pairs was searched again, about twice as widely. Atoms with open d shells are the hardest to search, and there is one such atom in 39 of those pairs, and two in 14. Of the sample's 1845 distances, the second search was over 0.05 eV lower at 5 (at worst by 0.08 eV, for Mg–La at 2.2 Å, or 4% of its energy of 2.11 eV), and the first at 4 (at worst by 0.12 eV, for Br–Zr at 2 Å, or 7.1% of its energy of -1.67 eV). At 24 test geometries of 12 pairs, a much finer grid, exact integrals on the same density, and dropping fewer nearly dependent functions each moved r²SCAN's repulsion by at most 0.004 eV, and at most 0.7%.", "lab_check": "This sort of pair hasn't been checked against measurements, which we have only for pairs of noble gases. Pairs of noble gases missed our check against 26 curves of 14 pairs, which were fitted to the scattering of fast beams between 1954 and 1974, and mostly come from one review (Leonas, Sov. Phys. Usp. 15, 266 (1973)). At the middles of those curves, from 0.4 to 78 eV, r²SCAN's closest approach is off by a mean 5.4% (the mark was 5%, the signed mean is +3.7% and the worst 13%), CCSD(T)'s by 5.4% and the ZBL formula's by 9.7%. In its changes between pairs, of a mean 0.61 Å, r²SCAN is off by 21% (the mark was a third), with the right sign in 219 of the 222 over 0.1 Å.", "doubts": ["Some of these results are doubtful; see the notes after them."], "free_atoms_in_r²SCAN": {"Mn": {"spin": 5, "highest_filled_level_eV": -4.55}, "As": {"spin": 3, "highest_filled_level_eV": -6.31}}, "energies_eV": [{"distance_Å": 0.25, "r²SCAN": 8701.3, "LDA": 8680.9, "PBE0": 8697.3, "ωB97M-V": 8701.8, "Hartree–Fock": 8712.1, "ZBL": 8836.7, "Kr–C": 8820.0, "Molière": 8784.4}, {"distance_Å": 0.3, "r²SCAN": 5669.7, "LDA": 5652.5, "PBE0": 5666.2, "ωB97M-V": 5670.2, "Hartree–Fock": 5677.9, "ZBL": 5747.6, "Kr–C": 5788.0, "Molière": 5955.6}, {"distance_Å": 0.35, "r²SCAN": 3909.7, "LDA": 3895.1, "PBE0": 3907.8, "ωB97M-V": 3910.7, "Hartree–Fock": 3921.2, "ZBL": 3900.8, "Kr–C": 3954.4, "Molière": 4226.4}, {"distance_Å": 0.4, "r²SCAN": 2654.4, "LDA": 2643.2, "PBE0": 2652.4, "ωB97M-V": 2655.0, "Hartree–Fock": 2660.2, "MP2": 2656.6, "CCSD(T)": 2656.9, "ZBL": 2736.8, "Kr–C": 2785.7, "Molière": 3097.9}, {"distance_Å": 0.45, "r²SCAN": 1838.3, "LDA": 1829.4, "PBE0": 1837.0, "ωB97M-V": 1839.1, "Hartree–Fock": 1842.8, "MP2": 1839.6, "CCSD(T)": 1839.9, "ZBL": 1972.3, "Kr–C": 2011.1, "Molière": 2324.5}, {"distance_Å": 0.5, "r²SCAN": 1312.7, "LDA": 1305.3, "PBE0": 1311.9, "ωB97M-V": 1313.6, "Hartree–Fock": 1317.0, "MP2": 1313.9, "CCSD(T)": 1314.2, "ZBL": 1452.8, "Kr–C": 1481.7, "Molière": 1774.8}, {"distance_Å": 0.6, "r²SCAN": 729.9, "LDA": 724.3, "PBE0": 729.8, "ωB97M-V": 731.0, "Hartree–Fock": 735.4, "MP2": 732.3, "CCSD(T)": 732.6, "ZBL": 830.1, "Kr–C": 844.8, "Molière": 1073.4}, {"distance_Å": 0.7, "r²SCAN": 439.8, "LDA": 434.6, "PBE0": 440.1, "ωB97M-V": 441.1, "Hartree–Fock": 447.7, "MP2": 443.6, "CCSD(T)": 443.8, "ZBL": 499.7, "Kr–C": 507.1, "Molière": 671.2}, {"distance_Å": 0.8, "r²SCAN": 270.6, "LDA": 266.0, "PBE0": 271.3, "ωB97M-V": 272.2, "Hartree–Fock": 279.9, "MP2": 275.0, "CCSD(T)": 275.3, "ZBL": 312.6, "Kr–C": 316.4, "Molière": 429.4}, {"distance_Å": 0.9, "r²SCAN": 166.9, "LDA": 162.7, "PBE0": 167.7, "ωB97M-V": 168.2, "Hartree–Fock": 176.2, "MP2": 170.0, "CCSD(T)": 171.1, "ZBL": 201.6, "Kr–C": 203.4, "Molière": 279.3}, {"distance_Å": 1.0, "r²SCAN": 103.6, "LDA": 99.33, "PBE0": 104.4, "ωB97M-V": 104.8, "Hartree–Fock": 112.1, "MP2": 105.6, "CCSD(T)": 106.7, "ZBL": 133.1, "Kr–C": 133.7, "Molière": 184.0}, {"distance_Å": 1.1, "r²SCAN": 64.9, "LDA": 60.96, "PBE0": 65.83, "ωB97M-V": 66.19, "Hartree–Fock": 71.55, "MP2": 66.66, "CCSD(T)": 67.46, "ZBL": 89.8, "Kr–C": 89.45, "Molière": 122.5}, {"distance_Å": 1.2, "r²SCAN": 40.76, "LDA": 37.69, "PBE0": 41.77, "ωB97M-V": 42.02, "Hartree–Fock": 46.59, "MP2": 42.88, "CCSD(T)": 43.16, "ZBL": 61.68, "Kr–C": 60.67, "Molière": 82.18}, {"distance_Å": 1.3, "r²SCAN": 25.74, "LDA": 22.89, "PBE0": 26.42, "ωB97M-V": 26.77, "Hartree–Fock": 31.26, "MP2": 27.7, "CCSD(T)": 27.91, "ZBL": 43.07, "Kr–C": 41.59, "Molière": 55.54}, {"distance_Å": 1.4, "r²SCAN": 15.79, "LDA": 12.95, "PBE0": 16.39, "ωB97M-V": 16.6, "Hartree–Fock": 21.49, "MP2": 17.54, "CCSD(T)": 17.54, "ZBL": 30.53, "Kr–C": 28.76, "Molière": 37.76}, {"distance_Å": 1.5, "r²SCAN": 9.226, "LDA": 6.575, "PBE0": 9.875, "ωB97M-V": 10.08, "Hartree–Fock": 15.03, "MP2": 10.91, "CCSD(T)": 10.87, "ZBL": 21.94, "Kr–C": 20.02, "Molière": 25.8}, {"distance_Å": 1.6, "r²SCAN": 4.938, "LDA": 2.565, "PBE0": 5.716, "ωB97M-V": 5.924, "Hartree–Fock": 10.51, "MP2": 7.287, "CCSD(T)": 6.57, "ZBL": 15.97, "Kr–C": 14.02, "Molière": 17.71}, {"distance_Å": 1.8, "r²SCAN": 0.394, "LDA": -1.333, "PBE0": 1.154, "ωB97M-V": 1.607, "Hartree–Fock": 4.721, "MP2": 2.908, "CCSD(T)": 2.101, "ZBL": 8.754, "Kr–C": 6.97, "Molière": 8.437}, {"distance_Å": 2.0, "r²SCAN": -1.335, "LDA": -2.626, "PBE0": -0.707, "ωB97M-V": -0.137, "Hartree–Fock": 1.973, "MP2": 0.716, "CCSD(T)": 0.162, "ZBL": 4.99, "Kr–C": 3.514, "Molière": 4.07}, {"distance_Å": 2.2, "r²SCAN": -1.789, "LDA": -2.81, "PBE0": -1.267, "ωB97M-V": -0.693, "Hartree–Fock": 0.539, "MP2": -0.104, "CCSD(T)": -0.492, "ZBL": 2.936, "Kr–C": 1.791, "Molière": 1.983}], "closest_approach": {"about": "The turning point of a head-on collision with that energy in the centre-of-mass frame, by interpolating each method's energies.", "values": [{"energy_eV": 1, "distance_Å": {"r²SCAN": 1.759, "LDA": 1.658, "PBE0": 1.811, "ωB97M-V": 1.85, "Hartree–Fock": 2.114, "MP2": 1.963, "CCSD(T)": 1.889, "ZBL": 2.637, "Kr–C": 2.375, "Molière": 2.393}, "formulas'_errors_in_%_of_r²SCAN's_distance": {"ZBL": 49.9, "Kr–C": 35.0, "Molière": 36.0}, "of_the_methods_but_Hartree–Fock": {"spread_in_%_of_r²SCAN's_distance": 17.3, "against_ZBL": "all stop the atoms closer together"}}, {"energy_eV": 3, "distance_Å": {"r²SCAN": 1.664, "LDA": 1.586, "PBE0": 1.697, "ωB97M-V": 1.714, "Hartree–Fock": 1.91, "MP2": 1.794, "CCSD(T)": 1.744, "ZBL": 2.192, "Kr–C": 2.047, "Molière": 2.085}, "formulas'_errors_in_%_of_r²SCAN's_distance": {"ZBL": 31.7, "Kr–C": 23.0, "Molière": 25.3}, "of_the_methods_but_Hartree–Fock": {"spread_in_%_of_r²SCAN's_distance": 12.5, "against_ZBL": "all stop the atoms closer together"}}, {"energy_eV": 10, "distance_Å": {"r²SCAN": 1.486, "LDA": 1.441, "PBE0": 1.498, "ωB97M-V": 1.502, "Hartree–Fock": 1.613, "MP2": 1.521, "CCSD(T)": 1.517, "ZBL": 1.754, "Kr–C": 1.696, "Molière": 1.754}, "formulas'_errors_in_%_of_r²SCAN's_distance": {"ZBL": 18.1, "Kr–C": 14.2, "Molière": 18.0}, "of_the_methods_but_Hartree–Fock": {"spread_in_%_of_r²SCAN's_distance": 5.4, "against_ZBL": "all stop the atoms closer together"}}, {"energy_eV": 30, "distance_Å": {"r²SCAN": 1.267, "LDA": 1.247, "PBE0": 1.273, "ωB97M-V": 1.275, "Hartree–Fock": 1.311, "MP2": 1.282, "CCSD(T)": 1.284, "ZBL": 1.405, "Kr–C": 1.388, "Molière": 1.46}, "formulas'_errors_in_%_of_r²SCAN's_distance": {"ZBL": 10.9, "Kr–C": 9.6, "Molière": 15.3}, "of_the_methods_but_Hartree–Fock": {"spread_in_%_of_r²SCAN's_distance": 2.9, "against_ZBL": "all stop the atoms closer together"}}, {"energy_eV": 100, "distance_Å": {"r²SCAN": 1.007, "LDA": 0.999, "PBE0": 1.009, "ωB97M-V": 1.01, "Hartree–Fock": 1.025, "MP2": 1.012, "CCSD(T)": 1.014, "ZBL": 1.072, "Kr–C": 1.072, "Molière": 1.151}, "formulas'_errors_in_%_of_r²SCAN's_distance": {"ZBL": 6.4, "Kr–C": 6.4, "Molière": 14.2}, "of_the_methods_but_Hartree–Fock": {"spread_in_%_of_r²SCAN's_distance": 1.5, "against_ZBL": "all stop the atoms closer together"}}, {"energy_eV": 300, "distance_Å": {"r²SCAN": 0.779, "LDA": 0.775, "PBE0": 0.779, "ωB97M-V": 0.78, "Hartree–Fock": 0.785, "MP2": 0.782, "CCSD(T)": 0.782, "ZBL": 0.809, "Kr–C": 0.812, "Molière": 0.883}, "formulas'_errors_in_%_of_r²SCAN's_distance": {"ZBL": 3.9, "Kr–C": 4.3, "Molière": 13.4}, "of_the_methods_but_Hartree–Fock": {"spread_in_%_of_r²SCAN's_distance": 0.8, "against_ZBL": "all stop the atoms closer together"}}, {"energy_eV": 1000, "distance_Å": {"r²SCAN": 0.544, "LDA": 0.543, "PBE0": 0.544, "ωB97M-V": 0.544, "Hartree–Fock": 0.545, "MP2": 0.545, "CCSD(T)": 0.545, "ZBL": 0.566, "Kr–C": 0.569, "Molière": 0.615}, "formulas'_errors_in_%_of_r²SCAN's_distance": {"ZBL": 3.9, "Kr–C": 4.5, "Molière": 12.9}, "of_the_methods_but_Hartree–Fock": {"spread_in_%_of_r²SCAN's_distance": 0.3, "against_ZBL": "all stop the atoms closer together"}}, {"energy_eV": 3000, "distance_Å": {"r²SCAN": 0.384, "LDA": 0.3835, "PBE0": 0.384, "ωB97M-V": 0.3841, "Hartree–Fock": 0.3844, "ZBL": 0.3866, "Kr–C": 0.3891, "Molière": 0.4054}, "formulas'_errors_in_%_of_r²SCAN's_distance": {"ZBL": 0.7, "Kr–C": 1.3, "Molière": 5.6}, "of_the_methods_but_Hartree–Fock": {"spread_in_%_of_r²SCAN's_distance": 0.1, "against_ZBL": "all stop the atoms closer together"}}]}, "momentum_transfer_cross_section": {"about": "The classical scattering integral of 1 − cos θ over the impact area, at that energy in the centre-of-mass frame, by our own quadrature. A calculated curve counts only where it's positive, so the pair's attraction is left out. The nuclear stopping is the energy that the moving atom loses to one at rest, integrated over the impact area, and so is that area times half its loss in a head-on collision. It's for the elements' mean masses, and leaves out electronic stopping.", "values": [{"energy_eV": 100, "area_Å²": {"r²SCAN": 3.71, "LDA": 3.64, "PBE0": 3.73, "ωB97M-V": 3.73, "MP2": 3.73, "CCSD(T)": 3.76, "ZBL": 4.26, "Kr–C": 4.25, "Molière": 4.82}, "formulas'_errors_in_%_of_r²SCAN's_area": {"ZBL": 14.8, "Kr–C": 14.4, "Molière": 29.9}, "nuclear_stopping": {"Mn on As": {"energy_in_the_laboratory_eV": 173, "eV_Å²": {"r²SCAN": 314.0, "ZBL": 361.0}}, "As on Mn": {"energy_in_the_laboratory_eV": 236, "eV_Å²": {"r²SCAN": 428.0, "ZBL": 492.0}}}}, {"energy_eV": 300, "area_Å²": {"r²SCAN": 2.3, "LDA": 2.28, "PBE0": 2.3, "ωB97M-V": 2.3, "MP2": 2.31, "CCSD(T)": 2.32, "ZBL": 2.5, "Kr–C": 2.52, "Molière": 2.96}, "formulas'_errors_in_%_of_r²SCAN's_area": {"ZBL": 8.9, "Kr–C": 9.6, "Molière": 28.7}, "nuclear_stopping": {"Mn on As": {"energy_in_the_laboratory_eV": 520, "eV_Å²": {"r²SCAN": 583.0, "ZBL": 635.0}}, "As on Mn": {"energy_in_the_laboratory_eV": 709, "eV_Å²": {"r²SCAN": 795.0, "ZBL": 866.0}}}}, {"energy_eV": 1000, "area_Å²": {"r²SCAN": 1.19, "LDA": 1.18, "PBE0": 1.19, "ωB97M-V": 1.19, "MP2": 1.19, "CCSD(T)": 1.19, "ZBL": 1.28, "Kr–C": 1.29, "Molière": 1.53}, "formulas'_errors_in_%_of_r²SCAN's_area": {"ZBL": 7.5, "Kr–C": 8.6, "Molière": 28.6}, "nuclear_stopping": {"Mn on As": {"energy_in_the_laboratory_eV": 1733, "eV_Å²": {"r²SCAN": 1000.0, "ZBL": 1080.0}}, "As on Mn": {"energy_in_the_laboratory_eV": 2364, "eV_Å²": {"r²SCAN": 1370.0, "ZBL": 1470.0}}}}, {"energy_eV": 3000, "area_Å²": {"r²SCAN": 0.597, "LDA": 0.596, "PBE0": 0.597, "ωB97M-V": 0.597, "ZBL": 0.626, "Kr–C": 0.634, "Molière": 0.718}, "formulas'_errors_in_%_of_r²SCAN's_area": {"ZBL": 4.7, "Kr–C": 6.1, "Molière": 20.1}, "nuclear_stopping": {"Mn on As": {"energy_in_the_laboratory_eV": 5200, "eV_Å²": {"r²SCAN": 1520.0, "ZBL": 1590.0}}, "As on Mn": {"energy_in_the_laboratory_eV": 7091, "eV_Å²": {"r²SCAN": 2070.0, "ZBL": 2170.0}}}}]}, "electronic_states": {"about": "In r²SCAN. The screening is the energy as a share of the bare nuclei's repulsion. The spin is the excess of electrons with one spin over those with the other, or 2S. Where S² is well over S(S + 1), the determinant mixes several spin states, and its spin needn't be the true ground state's. Other methods' spins are given where their lowest configuration's differs. A dipole is positive if the second atom's end is. The next configuration's energy is over the lowest's, and is given only where one that was run lies within 1 eV. It has to differ in its numbers of σ, π, δ or φ electrons, or of doubly filled orbitals.", "values": [{"distance_Å": 0.25, "screening": 0.183, "electrons": "24 σ, 24 π, 10 δ", "spin": 2, "S²": 2.01, "highest_filled_level_eV": -4.11, "dipole_D": -0.47, "next_configuration_eV": 0.99, "starts_tried": 17}, {"distance_Å": 0.3, "screening": 0.143, "electrons": "25 σ, 24 π, 9 δ", "spin": 2, "S²": 2.0, "highest_filled_level_eV": -4.01, "dipole_D": 0.14, "starts_tried": 18}, {"distance_Å": 0.35, "screening": 0.115, "electrons": "26 σ, 24 π, 8 δ", "spin": 0, "S²": 0.0, "highest_filled_level_eV": -4.15, "dipole_D": 1.99, "starts_tried": 13}, {"distance_Å": 0.4, "screening": 0.0894, "electrons": "26 σ, 24 π, 8 δ", "spin": 0, "S²": 0.0, "highest_filled_level_eV": -5.24, "dipole_D": -0.33, "starts_tried": 6}, {"distance_Å": 0.45, "screening": 0.0696, "electrons": "26 σ, 24 π, 8 δ", "spin": 0, "S²": 0.0, "highest_filled_level_eV": -5.26, "dipole_D": -0.19, "starts_tried": 5}, {"distance_Å": 0.5, "screening": 0.0553, "electrons": "26 σ, 24 π, 8 δ", "spin": 0, "S²": 0.0, "highest_filled_level_eV": -5.19, "dipole_D": 0.13, "starts_tried": 6}, {"distance_Å": 0.6, "screening": 0.0369, "electrons": "26 σ, 24 π, 8 δ", "spin": 0, "S²": 0.0, "highest_filled_level_eV": -4.97, "dipole_D": 0.84, "starts_tried": 7}, {"distance_Å": 0.7, "screening": 0.0259, "electrons": "26 σ, 24 π, 8 δ", "spin": 0, "S²": 0.0, "highest_filled_level_eV": -4.49, "dipole_D": 1.74, "spin_in_other_methods": {"Hartree–Fock": 2}, "next_configuration_eV": 0.01, "starts_tried": 11}, {"distance_Å": 0.8, "screening": 0.0182, "electrons": "25 σ, 25 π, 8 δ", "spin": 2, "S²": 2.0, "highest_filled_level_eV": -4.51, "dipole_D": 0.87, "next_configuration_eV": 0.19, "starts_tried": 11}, {"distance_Å": 0.9, "screening": 0.0126, "electrons": "25 σ, 25 π, 8 δ", "spin": 2, "S²": 2.0, "highest_filled_level_eV": -4.46, "dipole_D": 0.7, "next_configuration_eV": 0.15, "starts_tried": 16}, {"distance_Å": 1.0, "screening": 0.00872, "electrons": "25 σ, 25 π, 8 δ", "spin": 2, "S²": 2.01, "highest_filled_level_eV": -3.87, "dipole_D": -0.31, "spin_in_other_methods": {"LDA": 0, "Hartree–Fock": 4, "MP2": 0, "CCSD(T)": 0}, "next_configuration_eV": 0.15, "starts_tried": 21}, {"distance_Å": 1.1, "screening": 0.00601, "electrons": "26 σ, 24 π, 8 δ", "spin": 0, "S²": 0.43, "highest_filled_level_eV": -3.5, "dipole_D": 0.0, "spin_in_other_methods": {"Hartree–Fock": 6, "MP2": 2}, "next_configuration_eV": 0.15, "starts_tried": 24}, {"distance_Å": 1.2, "screening": 0.00412, "electrons": "27 σ, 24 π, 7 δ", "spin": 2, "S²": 2.02, "highest_filled_level_eV": -4.12, "dipole_D": 0.91, "spin_in_other_methods": {"Hartree–Fock": 6, "MP2": 6}, "next_configuration_eV": 0.17, "starts_tried": 35}, {"distance_Å": 1.3, "screening": 0.00282, "electrons": "27 σ, 24 π, 7 δ", "spin": 2, "S²": 2.02, "highest_filled_level_eV": -3.57, "dipole_D": -0.18, "spin_in_other_methods": {"PBE0": 4, "ωB97M-V": 4, "Hartree–Fock": 6, "MP2": 6, "CCSD(T)": 4}, "next_configuration_eV": 0.04, "starts_tried": 41}, {"distance_Å": 1.4, "screening": 0.00186, "electrons": "27 σ, 25 π, 6 δ", "spin": 4, "S²": 6.06, "highest_filled_level_eV": -4.05, "dipole_D": -0.97, "spin_in_other_methods": {"LDA": 2, "PBE0": 2, "ωB97M-V": 2, "Hartree–Fock": 6, "MP2": 0, "CCSD(T)": 2}, "next_configuration_eV": 0.01, "starts_tried": 35}, {"distance_Å": 1.5, "screening": 0.00116, "electrons": "27 σ, 25 π, 6 δ", "spin": 4, "S²": 6.09, "highest_filled_level_eV": -4.14, "dipole_D": -1.56, "spin_in_other_methods": {"LDA": 2, "PBE0": 2, "ωB97M-V": 2, "Hartree–Fock": 6, "MP2": 0, "CCSD(T)": 2}, "next_configuration_eV": 0.04, "starts_tried": 32}, {"distance_Å": 1.6, "screening": 0.000665, "electrons": "27 σ, 25 π, 6 δ", "spin": 4, "S²": 6.16, "highest_filled_level_eV": -4.22, "dipole_D": -2.05, "spin_in_other_methods": {"LDA": 2, "PBE0": 2, "ωB97M-V": 2, "MP2": 2, "CCSD(T)": 2}, "next_configuration_eV": 0.15, "starts_tried": 32}, {"distance_Å": 1.8, "screening": 5.98e-05, "electrons": "27 σ, 25 π, 6 δ", "spin": 4, "S²": 6.41, "highest_filled_level_eV": -4.34, "dipole_D": -2.81, "spin_in_other_methods": {"LDA": 2, "ωB97M-V": 2}, "next_configuration_eV": 0.41, "starts_tried": 29}, {"distance_Å": 2.0, "screening": -0.000225, "electrons": "27 σ, 25 π, 6 δ", "spin": 4, "S²": 6.71, "highest_filled_level_eV": -4.36, "dipole_D": -3.38, "next_configuration_eV": 0.55, "starts_tried": 31}, {"distance_Å": 2.2, "screening": -0.000331, "electrons": "27 σ, 25 π, 6 δ", "spin": 4, "S²": 6.95, "highest_filled_level_eV": -4.3, "dipole_D": -3.81, "spin_in_other_methods": {"ωB97M-V": 2}, "next_configuration_eV": 0.47, "starts_tried": 30}]}, "convergence_with_the_basis": [{"distance_Å": 0.4, "r²SCAN_eV": {"double_zeta": 2685.8, "triple_zeta": 2654.4, "quadruple_zeta": 2652.0}, "triple_over_quadruple_in_%": 0.1}, {"distance_Å": 0.8, "r²SCAN_eV": {"double_zeta": 274.0, "triple_zeta": 270.6, "quadruple_zeta": 270.0}, "triple_over_quadruple_in_%": 0.2}, {"distance_Å": 1.3, "r²SCAN_eV": {"double_zeta": 25.93, "triple_zeta": 25.74, "quadruple_zeta": 25.67}, "triple_over_quadruple_in_%": 0.3}, {"distance_Å": 1.6, "r²SCAN_eV": {"double_zeta": 4.939, "triple_zeta": 4.938, "quadruple_zeta": 4.91}, "triple_over_quadruple_in_%": 0.6}], "against_VASP": {"about": "How close VASP's PAW files can come. These are other runs than those above: r²SCAN without spin and with Fermi smearing of 0.3 eV, for the pair and its atoms, so that both codes treat spin and occupations alike. The values are free energies. VASP had its PBE-made files, a cubic box of 11 Å and the stated cutoff. Its error is against PySCF with all electrons, and includes those of its frozen cores, its overlapping spheres, its cutoff and its box, and that of PySCF's basis. The box's reached 3.5% in tests with Cs, at 3 eV. VASP's error is given as a percentage only where the all-electron repulsion is over 3 eV. A null is a run that didn't converge or finish, as VASP's may not where its spheres overlap far.", "values": [{"distance_Å": 0.9, "all_electrons_eV": 161.0, "VASP_eV": {"Mn and As at 400 eV": 58.75, "Mn_pv and As_d at 400 eV": 153.6, "Mn_sv_GW and As_sv_GW at 900 eV": 181.3}, "error_in_%": {"Mn and As at 400 eV": -63.5, "Mn_pv and As_d at 400 eV": -4.6, "Mn_sv_GW and As_sv_GW at 900 eV": 12.6}}, {"distance_Å": 1.0, "all_electrons_eV": 97.59, "VASP_eV": {"Mn and As at 400 eV": 39.49, "Mn_pv and As_d at 400 eV": 79.84, "Mn_sv_GW and As_sv_GW at 900 eV": 99.01}, "error_in_%": {"Mn and As at 400 eV": -59.5, "Mn_pv and As_d at 400 eV": -18.2, "Mn_sv_GW and As_sv_GW at 900 eV": 1.5}}, {"distance_Å": 1.1, "all_electrons_eV": 58.93, "VASP_eV": {"Mn and As at 400 eV": 27.37, "Mn_pv and As_d at 400 eV": 42.08, "Mn_sv_GW and As_sv_GW at 900 eV": 56.79}, "error_in_%": {"Mn and As at 400 eV": -53.6, "Mn_pv and As_d at 400 eV": -28.6, "Mn_sv_GW and As_sv_GW at 900 eV": -3.6}}, {"distance_Å": 1.2, "all_electrons_eV": 35.24, "VASP_eV": {"Mn and As at 400 eV": 19.05, "Mn_pv and As_d at 400 eV": 23.34, "Mn_sv_GW and As_sv_GW at 900 eV": 33.78}, "error_in_%": {"Mn and As at 400 eV": -45.9, "Mn_pv and As_d at 400 eV": -33.8, "Mn_sv_GW and As_sv_GW at 900 eV": -4.1}}, {"distance_Å": 1.3, "all_electrons_eV": 20.19, "VASP_eV": {"Mn and As at 400 eV": 12.55, "Mn_pv and As_d at 400 eV": 13.5, "Mn_sv_GW and As_sv_GW at 900 eV": 19.65}, "error_in_%": {"Mn and As at 400 eV": -37.8, "Mn_pv and As_d at 400 eV": -33.1, "Mn_sv_GW and As_sv_GW at 900 eV": -2.6}}, {"distance_Å": 1.4, "all_electrons_eV": 10.42, "VASP_eV": {"Mn and As at 400 eV": 7.185, "Mn_pv and As_d at 400 eV": 7.522, "Mn_sv_GW and As_sv_GW at 900 eV": 10.32}, "error_in_%": {"Mn and As at 400 eV": -31.1, "Mn_pv and As_d at 400 eV": -27.8, "Mn_sv_GW and As_sv_GW at 900 eV": -1.0}}, {"distance_Å": 1.5, "all_electrons_eV": 4.125, "VASP_eV": {"Mn and As at 400 eV": 2.901, "Mn_pv and As_d at 400 eV": 3.32, "Mn_sv_GW and As_sv_GW at 900 eV": 4.138}, "error_in_%": {"Mn and As at 400 eV": -29.7, "Mn_pv and As_d at 400 eV": -19.5, "Mn_sv_GW and As_sv_GW at 900 eV": 0.3}}, {"distance_Å": 1.6, "all_electrons_eV": 0.119, "VASP_eV": {"Mn and As at 400 eV": -0.299, "Mn_pv and As_d at 400 eV": 0.16, "Mn_sv_GW and As_sv_GW at 900 eV": 0.147}}, {"distance_Å": 1.8, "all_electrons_eV": -3.794, "VASP_eV": {"Mn and As at 400 eV": -3.849, "Mn_pv and As_d at 400 eV": -3.648, "Mn_sv_GW and As_sv_GW at 900 eV": -3.776}}, {"distance_Å": 2.0, "all_electrons_eV": null, "VASP_eV": {"Mn and As at 400 eV": -4.86, "Mn_pv and As_d at 400 eV": -4.804, "Mn_sv_GW and As_sv_GW at 900 eV": -4.828}}, {"distance_Å": 2.2, "all_electrons_eV": -4.676, "VASP_eV": {"Mn and As at 400 eV": -4.675, "Mn_pv and As_d at 400 eV": -4.654, "Mn_sv_GW and As_sv_GW at 900 eV": -4.661}}]}, "notes_on_the_results": {"doubts": ["At 1, 1.1, 1.2 Å a coupled-cluster amplitude is over 0.25, so one determinant describes the pair poorly, and MP2 and CCSD(T) are less sure there."]}, "run_times": ["a free atom's levels in PySCF, in r²SCAN and then Hartree–Fock, to choose its frozen core, 2 runs (1 atoms): 3 to 7 s each on 16 vCPUs (AMD EPYC, Intel Xeon).", "all-electron runs of a free atom in PySCF: a search of its configurations in r²SCAN, and then LDA, PBE0, ωB97M-V, Hartree–Fock, MP2 and CCSD(T), 2 runs (1 atoms): 23 to 27 s each on 16 vCPUs (AMD EPYC).", "all-electron runs of the pair at each distance in PySCF: a search of its configurations in r²SCAN, and then LDA, PBE0, ωB97M-V, Hartree–Fock, MP2 and CCSD(T) (2 atoms): 4,331 s on 32 vCPUs (Intel Xeon).", "a search of the pair's configurations, in all-electron Hartree–Fock in PySCF (2 atoms): 1,797 s on 16 vCPUs (AMD EPYC).", "all-electron runs of a free atom in PySCF, from each high-spin filling of its s and d orbitals: r²SCAN, LDA, PBE0, ωB97M-V, Hartree–Fock, MP2 and CCSD(T) (1 atoms): 72 s on 16 vCPUs (AMD EPYC).", "all-electron r²SCAN single points without spin in PySCF, of the pair and its atoms (2 atoms): 168 s on 16 vCPUs (AMD EPYC)."]}